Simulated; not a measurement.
{"formula": "Ag2MgSiS4", "space_group": "I-42m", "property": "Pockels effect", "method": {"name": "r²SCAN perturbation theory for χ⁽²⁾, the Raman tensors, the Born charges and the vibrations at Γ, in a clamped cell at 0 K and at low optical frequency", "program": "The DFT code, with our own scripts for combining those by Veithen, Gonze and Ghosez's formula", "known_error": "In our tests on ten bulk crystals with gaps over 1.5 eV in r²SCAN, a main entry was typically 16% from the measured one and 0.6 to 1.3 times it, but three or four times off against films of AlN and GaN, and other entries were rougher."}, "notes": ["r is in Voigt's notation, with x, y and z along a, b and c. Symmetry gives the entries that aren't listed, and all change sign in the inverted crystal.", "Each largest value is over all polarisations of the light and directions of the field. The field's sense, which isn't given, is the one that makes r positive, and its parts' signs follow that.", "A field E changes the refractive index n by −n³rE/2.", "The remaining notes are on the crystal's structure and ground state.", "r²SCAN puts Cu's and Ag's filled d levels too high, so such a compound's gap is typically 0.6 to 1.1 eV too narrow, and can close."], "structure": {"cell": {"a": 5.467, "c": 11.603}, "sites": [["Ag", "4d", 0, 0.5, 0.25], ["Mg", "2a", 0, 0, 0], ["Si", "2b", 0, 0, 0.5], ["S", "8i", 0.2238, 0.2238, 0.3916]], "relaxed_in": "r²SCAN", "starting_structure": "a calculated one, made by putting other elements into a structure from the Materials Project or the Crystallography Open Database and relaxing it with the learned potential PET-OMat"}, "values": {"largest_r_pm_per_V": 1.64, "largest_n3r_pm_per_V": 20.4, "largest_n3r_over_the_permittivity_along_the_field_pm_per_V": 2.63, "of_the_largest_r": {"light_polarised": "at θ = 47° from z and φ = 45° from x", "field": "at θ = 76° from z and φ = 45° from x", "electrons_part_pm_per_V": 0.4, "ions_part_pm_per_V": 1.24, "clamped_permittivity_along_the_field": 7.75, "vibrations_that_give_most": [{"frequency_cm-1": 189, "part_pm_per_V": 0.47, "kinetic_energy": "75% on S, 12% on Ag and 12% on Mg"}, {"frequency_cm-1": 67, "part_pm_per_V": 0.41, "kinetic_energy": "58% on Ag, 22% on S and 11% on Si"}, {"frequency_cm-1": 260, "part_pm_per_V": 0.34, "kinetic_energy": "79% on S and 15% on Si"}]}, "r_pm_per_V": {"r41": 1.59, "r63": 0.76}, "electrons_parts_pm_per_V": {"r41": 0.36, "r63": 0.41}, "ions_parts_pm_per_V": {"r41": 1.23, "r63": 0.35}, "refractive_indices_for_light_polarised": {"across c": 2.248, "along c": 2.393}}, "ground_state": {"method": "r²SCAN", "program": "dft", "energy_above_hull_meV_per_atom": 29, "magnetic_order": "none"}, "notes_on_the_results": {"notes": ["The electrons' response keeps r²SCAN's own gap, which is about 2.1 eV on its k-mesh, though a mesh can miss the band edges. The cell is clamped, as above its acoustic resonances, so the part that a piezoelectric strain adds is left out.", "The product n³r is largest for about the same light and field as r.", "The ratio of n³r to the clamped permittivity along the field is largest for about the same light and field as r."]}, "run_times": {"this_property": ["r²SCAN DFPT Raman tensors and χ⁽²⁾ with their ground state (8 atoms, 5×5×5 k-mesh, 6×6×6 k-mesh for the density and further k-points of its own for the field's response): 52 s on 16 vCPUs (AMD EPYC).", "r²SCAN DFPT Γ-point phonons, permittivity and Born charges with their ground state (8 atoms, 75 k-points, further k-points of its own for the field's response): 46 s on 4 vCPUs (Intel Xeon 6975P-C).", "Together these used 17 vCPU-minutes."]}}